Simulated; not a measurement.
{"formula": "MgMoN2", "space_group": "P6_3/mmc", "property": "lattice thermal conductivity", "of": {"temperature_K": 600}, "method": {"name": "the phonons' Boltzmann equation with three-phonon, four-phonon and isotope scattering, and wave-like tunnelling between branches, on forces from r²SCAN", "program": "The DFT code, phono3py 4.13 and FourPhonon 1.3, with our own scripts for the force constants", "known_error": "In our test of r²SCAN near 300 K on 44 crystals that are bonded in three dimensions, it lay typically 13% above single crystals' measured values and 50% above polycrystals', and one in ten was off by a factor of 2."}, "notes": ["The crystal is taken as perfectly ordered, and any mixing of its elements on one kind of site, as in a solid solution, would usually lower the conductivity, and greatly if their masses differ widely.", "The conductivity is a mean over directions, for the perfect lattice as it is at 0 K, whether or not that survives to this temperature.", "The force constants were fitted to the forces in 78 randomly displaced supercells, with Born charges found by perturbation theory with r²SCAN.", "The strongest bonds set the cubic forces' share, which says little of a loosely held atom.", "The carriers' medians are weighted by the heat that each mode carries, and that of the free path needn't be the product of the other two. These medians follow whichever modes still carry the heat, so more scattering can raise them.", "The carriers' speed along a direction is only its part that way, and the figures that name no direction are of the mean.", "Branches are counted from the lowest at each wavevector.", "The phonons' mesh has 1,445 wavevectors, and a listed mode's share of the heat is that of all its equivalent wavevectors together. The modes nearest Γ also stand for the longer waves that the mesh misses, so their shares, and those of the lowest frequencies, depend on the mesh.", "Tunnelling between branches is in the conductivity, and is left out of the shares of the heat and of the medians. Tunnelling isn't calculated again for any figure in grains, with one isotope or without four-phonon scattering.", "The grains' walls are taken to scatter every phonon.", "Wavevectors q are in the reciprocal axes of the conventional cell."], "values": {"conductivity_W_per_m_K": 25, "conductivity_by_axis_W_per_m_K": {"a": 31, "b": 31, "c": 13}, "isotopically_pure_conductivity_W_per_m_K": 27, "conductivity_in_100_nm_grains_W_per_m_K": 18, "lattice_thermal_diffusivity_mm2_per_s": 6.5, "isochoric_heat_capacity_MJ_per_m3_K": 3.85, "heat_carriers": {"median_free_path_nm": 32, "median_speed_km_per_s": 4.9, "median_lifetime_ps": 6.5, "percent_of_heat_capacity_that_carries_half_the_heat": 2.6}, "heat_carriers_along_the_best_direction": {"median_speed_km_per_s": 3.7, "median_lifetime_ps": 6.0, "percent_of_heat_capacity_that_carries_half_the_heat": 2.0}, "heat_carriers_along_the_worst_direction": {"median_speed_km_per_s": 3.7, "median_lifetime_ps": 10, "percent_of_heat_capacity_that_carries_half_the_heat": 0.45}, "frequency_below_which_heat_is_carried_cm-1": {"50%": 186, "90%": 303}, "percent_of_heat_by_frequency_cm-1": {"0 to 50": 3, "50 to 100": 15, "100 to 150": 16, "150 to 200": 25, "200 to 250": 22, "250 to 300": 9, "300 to 350": 4, "350 to 400": 2, "over 400": 4}, "percent_of_heat_by_branch": {"1": 15, "2": 22, "3": 18, "4": 14, "5": 12, "6": 6, "7 to 24": 12}, "modes_that_carry_the_most_heat": [{"branch": 3, "at": "q = (1/17, 0, 0)", "equivalent_wavevectors": 6, "frequency_cm-1": 73, "speed_km_per_s": 9.3, "lifetime_ps": 26, "percent_of_heat": 3.8}, {"branch": 2, "at": "q = (1/17, 0, 1/5)", "equivalent_wavevectors": 12, "frequency_cm-1": 60, "speed_km_per_s": 5.9, "lifetime_ps": 23, "percent_of_heat": 2.3}, {"branch": 5, "at": "q = (2/17, 1/17, 1/5)", "equivalent_wavevectors": 24, "frequency_cm-1": 189, "speed_km_per_s": 7.6, "lifetime_ps": 8.8, "percent_of_heat": 2.1}, {"branch": 3, "at": "q = (1/17, 0, 1/5)", "equivalent_wavevectors": 12, "frequency_cm-1": 88, "speed_km_per_s": 8.5, "lifetime_ps": 9.2, "percent_of_heat": 1.9}, {"branch": 3, "at": "q = (0, 0, 1/5)", "equivalent_wavevectors": 2, "frequency_cm-1": 58, "speed_km_per_s": 9.1, "lifetime_ps": 39, "percent_of_heat": 1.6}, {"branch": 2, "at": "q = (1/17, 1/17, 2/5)", "equivalent_wavevectors": 12, "frequency_cm-1": 109, "speed_km_per_s": 5.5, "lifetime_ps": 23, "percent_of_heat": 1.4}, {"branch": 2, "at": "q = (1/17, 0, 0)", "equivalent_wavevectors": 6, "frequency_cm-1": 44, "speed_km_per_s": 5.6, "lifetime_ps": 27, "percent_of_heat": 1.4}, {"branch": 4, "at": "q = (2/17, 1/17, 0)", "equivalent_wavevectors": 12, "frequency_cm-1": 184, "speed_km_per_s": 7.9, "lifetime_ps": 11, "percent_of_heat": 1.4}], "heat_capacity_weighted_anharmonic_linewidth_percent_of_frequency": 1.0, "cubic_forces_at_classical_thermal_displacements_percent_of_harmonic": 13, "four_phonon_percent_of_heat_carrying_phonons_scattering": 5, "tunnelling_percent_of_conductivity": 1}, "structure": {"cell": {"a": 2.909, "c": 10.527}, "sites": [["Mg", "2a", 0, 0, 0], ["Mo", "2c", "1/3", "2/3", 0.25], ["N", "4f", "1/3", "2/3", 0.6275]], "relaxed_in": "r²SCAN", "starting_structure": "a measured one from the Crystallography Open Database"}, "ground_state": {"method": "r²SCAN", "program": "dft", "energy_above_hull_meV_per_atom": 0, "magnetic_order": "none"}, "notes_on_the_results": {"notes": ["The conductivity would be 5% higher without four-phonon scattering, and 1% higher in the relaxation-time approximation.", "Our own correction for the longest sound waves, which phono3py's mesh samples poorly, gives 6% of the conductivity.", "A separate calculation of its harmonic spectrum, by frozen waves, found no imaginary mode at its own wavevectors.", "The remaining notes are on the crystal's structure and ground state.", "At its size, the gap in r²SCAN is typically 20 to 40% too narrow, by our tests, and can be under half the real one."]}, "run_times": {"this_property": ["Drawing of randomly displaced supercells: 1 s on 4 vCPUs (AMD EPYC).", "r²SCAN single point, 44 runs: from 6 s to 27 s (both of those: 40 atoms, 24 k-points) on 16 vCPUs, summing to 11 min.", "r²SCAN single point, 38 runs: from 21 s (24 atoms, 32 k-points) to 54 s (32 atoms, 24 k-points) on 4 vCPUs, summing to 22 min.", "r²SCAN DFPT permittivity and Born charges with their ground state (8 atoms, 243 k-points, 400-point k-mesh for the field's response in a reduced basis): 94 s on 4 vCPUs (Intel Xeon).", "phono3py and FourPhonon, phonon Boltzmann transport with three-phonon scattering and randomly sampled four-phonon processes, after a fit of force constants to given forces (8 atoms, 1,445 three-phonon q-points): 4.3 min on 16 vCPUs (Intel Xeon).", "Together these used 5.8 vCPU-hours."]}}